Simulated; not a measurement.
{"material": "amorphous SiO₂/largely crystalline HfO₂ with an oxide layer of 50% Tc and 50% Y, at 3.6×10¹⁴ cations/cm²", "family": "thinner and thicker dipole layers between amorphous silica and largely crystalline hafnia", "design": {"dopant": "Tc", "codopant": "Y", "share": 50, "cations": 4}, "added_cations_1e14_per_cm2": {"Tc": 1.81, "Y": 1.81}, "method": "Learned potentials made this structure. NEP89 quenched the two films, and PET-MAD relaxed them, and then, with every mass set to 25 u, melted the middle of the stack at 5000 K, held it at 3200 K for 4.5 ps, cooled it to 1400 K in 9 ps and then to 100 K, and relaxed it. r²SCAN at 500 eV (PAW, Γ point, dipole correction) then relaxed it for up to 12 steps, towards 0.12 eV/Å. Atoms tagged 0 stayed where the potentials put them, and those tagged 2 moved as one body. The undoped stacks' and crystalline oxides' values were calculated beforehand in the DFT code, with the same PAW files. A threshold shift is the vacuum step of a blank, which is the same stack with a layer of HfO₂, less this stack's. In trials with Tc alone, at eight cations a cell, no chain of bonds joined the silica to the hafnia in 8 of 11 cells. The shift of such a cell is that of two separate faces with the oxide between them, and not of a bonded gate stack. The blank's layer has as many cations as this one. What HSE06 adds to the blank is taken from a blank with eight. No cell was tested for whether bonds still join the silica to the hafnia.", "check_against_measurements": "At this dose the method failed its check. With La, Al and Y, mean shifts from the blank were 0.165 V off, where predicting no shift gives 0.166, though the three came out in the measured order. From the stack with no layer, which wasn't the check's zero, they were 0.05 V off. The measured values were interpolated or scaled from other doses, and the other elements and quantities are unchecked at this one. No measured shift was compared for Tc. Measured with Y alone, in other stacks: −0.14 V for 0.1 nm of its oxide, and −0.22 V for 0.7 nm (Zheng et al., IEEE Transactions on Electron Devices, 2022).", "limits": "There is no silicon channel, gate metal or fixed charge, and the layer was put at the interface by hand. The potentials have no explicit long-range electrostatics. PET-MAD's energies favour large dipoles more than r²SCAN's do, so it probably exaggerates differences between layers. The slab's free faces can set its gap. The melt's height is fixed by an assumed volume for each oxide, which the added thickness mostly repeats.", "note": "This is one small glass. Its step scatters from glass to glass by 0.6 to 1.2 V, depending on the layer, so only the mean of many is a prediction. A state's shares are as the DFT code divides it among the atoms, and another division would give other shares.", "zero_of_the_shifts": "The blank only adds HfO₂ to HfO₂, which should shift nothing, yet its vacuum step lies 0.21 ± 0.05 V from that of the stack with no layer, for an unknown cause. So the zero of these shifts is unsure by about that much, and those from the blank were mostly more negative than the measured ones.", "threshold_shift_of_all_cells_V": {"mean": -0.266, "standard_error": 0.083, "cells": 114, "mean_from_the_stack_with_no_layer": -0.044}, "left_out_of_the_mean_because": "the gap was under 0.2 eV", "r2SCAN": {"vacuum_step_hafnia_less_silica_eV": -2.4, "slab_gap_eV": 0.07, "highest_filled_state_shares": {"O": 0.93, "Si": 0.04, "Hf": 0.0, "Y": 0.01, "Tc": 0.02}, "lowest_empty_state_shares": {"O": 0.47, "Si": 0.0, "Hf": 0.04, "Y": 0.0, "Tc": 0.49}, "threshold_shift_V": 1.414, "largest_force_left_eV_per_angstrom": 0.704, "dopants": {"Tc": {"effective_coordination_number": 4.54, "oxygen_bond_angstrom": 1.79, "share_of_its_oxygens_on_Si": 0.0, "share_of_its_oxygens_on_Hf": 0.67}, "Y": {"effective_coordination_number": 4.57, "oxygen_bond_angstrom": 2.229, "share_of_its_oxygens_on_Si": 0.56, "share_of_its_oxygens_on_Hf": 0.44}}, "Si_O_Si_bridges": 45, "oxygens_on_one_Si": 6, "O_O_bonds": 0}, "structure_from_the_learned_potentials": {"cell_angstrom": [10.5, 10.5, 28.0], "elements": "O O Si O O O O O O Si Si O Si Si Si O O O Si O O O Si O O O Si Si O O Si O O O Si O Si O O Si O O O O O Si O Si O Si Si O O Si Si Si O O O O O Si O O O O Si Si O O O O Hf Hf O Hf O O Hf O Hf O O Hf Hf O Hf O Hf O O O O O O Hf O O O O O Hf O Hf O O Hf Hf O O Hf O O O O O O O O O Hf O O O O Hf O O Hf Hf Hf O O Hf O Hf Hf O O O O O Hf O O O Y Tc O O O O O Y O Tc O O", "tags": "10000100011111010100010000011110100100011101110110011100100100010010101011121212111122212122221111112211112121212221212212112212111122222222112211111111111111", "positions_angstrom": [[5.295, 4.505, 9.968], [2.27, 1.735, 8.194], [4.449, 5.534, 5.996], [8.019, 7.15, 5.003], [8.524, 3.012, 6.228], [2.16, 5.092, 10.443], [5.318, 6.712, 5.255], [0.569, 9.319, 8.443], [6.514, 10.289, 7.494], [2.823, 0.731, 9.408], [1.864, 7.851, 11.62], [5.692, 8.525, 9.425], [0.445, 1.205, 11.365], [0.234, 9.764, 13.639], [6.81, 8.898, 8.311], [9.39, 0.736, 11.164], [5.598, 1.404, 5.63], [8.321, 9.044, 8.931], [6.651, 0.181, 5.895], [6.735, 7.722, 7.201], [9.37, 0.597, 7.647], [9.122, 9.933, 13.78], [8.494, 4.187, 7.34], [1.124, 5.967, 8.119], [9.398, 8.479, 6.694], [2.342, 7.92, 6.972], [1.857, 1.486, 6.606], [9.739, 3.622, 10.007], [4.179, 1.062, 10.206], [2.108, 6.578, 12.597], [8.08, 1.71, 11.466], [7.057, 4.287, 8.041], [3.974, 4.712, 12.285], [2.818, 5.676, 5.902], [5.484, 4.293, 8.385], [9.602, 4.198, 14.469], [4.62, 2.615, 6.128], [8.17, 0.663, 5.459], [8.886, 5.684, 6.924], [4.944, 8.242, 10.863], [0.997, 8.921, 12.477], [5.438, 6.771, 11.364], [1.88, 10.378, 6.374], [3.3, 8.262, 10.956], [0.412, 2.718, 10.718], [0.952, 5.921, 9.734], [4.791, 5.529, 7.591], [2.402, 5.05, 12.073], [5.32, 9.562, 11.727], [1.972, 9.331, 7.607], [1.638, 6.504, 6.652], [8.37, 3.118, 10.689], [0.716, 0.873, 13.025], [5.373, 5.118, 11.498], [9.27, 1.555, 6.324], [6.573, 7.714, 5.581], [10.079, 5.193, 10.214], [0.367, 1.914, 6.047], [4.869, 4.063, 5.396], [6.735, 1.076, 10.855], [4.868, 2.918, 7.73], [9.285, 6.987, 6.042], [3.149, 9.836, 8.599], [4.899, 1.476, 12.735], [9.59, 3.572, 8.368], [6.321, 9.27, 5.109], [5.246, 0.674, 11.412], [9.541, 9.507, 7.95], [1.633, 0.508, 10.514], [3.066, 2.214, 5.808], [0.932, 7.41, 10.36], [0.346, 6.641, 5.65], [3.336, 2.123, 17.251], [8.504, 4.543, 18.838], [10.244, 0.62, 19.277], [3.235, 0.884, 21.46], [6.751, 0.681, 19.246], [8.485, 9.976, 20.981], [5.033, 9.926, 18.87], [6.734, 7.571, 22.994], [10.246, 1.965, 17.601], [7.829, 5.621, 17.147], [7.025, 4.46, 15.154], [6.727, 1.99, 17.564], [10.234, 6.132, 21.471], [3.231, 4.758, 22.944], [8.488, 3.467, 22.567], [6.71, 5.982, 19.33], [4.986, 8.719, 22.565], [8.441, 8.245, 17.173], [1.486, 7.248, 21.178], [4.983, 2.002, 21.174], [4.985, 7.25, 21.176], [3.233, 10.008, 22.928], [0.562, 9.06, 15.093], [8.579, 9.703, 18.717], [8.508, 3.096, 17.355], [10.014, 6.087, 16.172], [1.778, 6.343, 17.399], [10.185, 5.843, 19.293], [10.233, 7.57, 22.994], [3.235, 6.131, 21.471], [3.303, 0.606, 19.366], [1.338, 4.654, 18.736], [6.788, 8.693, 19.098], [10.275, 3.361, 19.11], [6.734, 6.134, 21.468], [0.165, 7.868, 16.682], [10.239, 2.317, 22.987], [2.184, 8.65, 17.232], [8.485, 8.722, 22.566], [6.392, 4.395, 12.472], [8.49, 4.726, 20.988], [1.489, 2.002, 21.169], [1.48, 9.973, 20.98], [5.138, 3.285, 17.223], [6.737, 10.014, 22.937], [10.46, 8.742, 18.524], [4.99, 9.974, 20.982], [10.24, 4.76, 22.945], [1.617, 9.96, 18.84], [3.235, 2.314, 22.994], [8.247, 6.604, 14.227], [3.322, 8.532, 19.353], [4.98, 4.724, 20.988], [4.984, 3.467, 22.569], [3.319, 2.545, 15.323], [6.735, 4.76, 22.939], [4.992, 4.501, 18.836], [6.701, 7.24, 17.728], [8.451, 1.017, 14.778], [3.16, 3.499, 18.818], [8.483, 7.251, 21.176], [10.237, 0.882, 21.461], [6.735, 2.32, 22.99], [1.485, 8.717, 22.565], [6.735, 0.885, 21.462], [3.237, 7.568, 22.997], [10.234, 10.012, 22.936], [8.486, 2.002, 21.174], [10.119, 1.732, 15.502], [1.593, 0.88, 17.414], [1.488, 3.466, 22.567], [1.485, 4.722, 20.986], [8.503, 0.533, 17.208], [7.954, 1.945, 13.078], [1.262, 2.939, 14.669], [3.333, 7.295, 17.954], [1.575, 4.012, 12.928], [4.892, 8.417, 17.396], [6.719, 1.69, 15.496], [1.223, 3.438, 17.008], [4.91, 0.763, 17.383], [5.511, 3.008, 13.996], [3.197, 5.968, 19.353], [8.538, 5.302, 15.234], [6.733, 3.433, 19.141], [4.775, 6.071, 17.465]]}, "structure_after_r2SCAN": {"cell_angstrom": [10.5, 10.5, 28.0], "elements": "O O Si O O O O O O Si Si O Si Si Si O O O Si O O O Si O O O Si Si O O Si O O O Si O Si O O Si O O O O O Si O Si O Si Si O O Si Si Si O O O O O Si O O O O Si Si O O O O Hf Hf O Hf O O Hf O Hf O O Hf Hf O Hf O Hf O O O O O O Hf O O O O O Hf O Hf O O Hf Hf O O Hf O O O O O O O O O Hf O O O O Hf O O Hf Hf Hf O O Hf O Hf Hf O O O O O Hf O O O Y Tc O O O O O Y O Tc O O", "tags": "10000100011111010100010000011110100100011101110110011100100100010010101011121212111122212122221111112211112121212221212212112212111122222222112211111111111111", "positions_angstrom": [[5.284, 4.584, 9.943], [2.27, 1.735, 8.194], [4.449, 5.534, 5.996], [8.019, 7.15, 5.003], [8.524, 3.012, 6.228], [2.33, 5.208, 10.391], [5.318, 6.712, 5.255], [0.569, 9.319, 8.443], [6.514, 10.289, 7.494], [2.89, 0.75, 9.36], [1.892, 7.902, 11.613], [5.66, 8.67, 9.415], [0.548, 1.253, 11.238], [0.447, 9.968, 13.598], [6.81, 8.898, 8.311], [9.498, 0.755, 11.148], [5.598, 1.404, 5.63], [8.321, 9.038, 8.936], [6.651, 0.181, 5.895], [6.735, 7.722, 7.201], [9.37, 0.597, 7.647], [9.413, 10.36, 13.958], [8.494, 4.187, 7.34], [1.124, 5.967, 8.119], [9.398, 8.479, 6.694], [2.342, 7.92, 6.972], [1.857, 1.486, 6.606], [9.82, 3.668, 9.962], [4.232, 1.141, 10.159], [2.161, 6.617, 12.578], [8.178, 1.742, 11.357], [7.057, 4.287, 8.041], [4.189, 4.922, 12.279], [2.818, 5.676, 5.902], [5.484, 4.293, 8.385], [10.205, 5.13, 14.216], [4.62, 2.615, 6.128], [8.17, 0.663, 5.459], [8.886, 5.684, 6.924], [4.951, 8.417, 10.857], [0.989, 8.967, 12.453], [5.521, 6.97, 11.306], [1.88, 10.378, 6.374], [3.319, 8.381, 11.004], [0.51, 2.743, 10.608], [1.044, 5.958, 9.726], [4.791, 5.529, 7.591], [2.6, 5.144, 12.008], [5.309, 9.723, 11.757], [1.972, 9.331, 7.607], [1.638, 6.504, 6.652], [8.448, 3.138, 10.594], [0.983, 0.986, 12.89], [5.505, 5.34, 11.372], [9.27, 1.555, 6.324], [6.573, 7.714, 5.581], [10.203, 5.206, 10.244], [0.367, 1.914, 6.047], [4.869, 4.063, 5.396], [6.808, 1.107, 10.821], [4.868, 2.918, 7.73], [9.285, 6.987, 6.042], [3.149, 9.836, 8.599], [4.965, 1.739, 12.653], [9.59, 3.572, 8.368], [6.321, 9.27, 5.109], [5.291, 0.825, 11.386], [9.541, 9.507, 7.95], [1.716, 0.488, 10.468], [3.066, 2.214, 5.808], [0.992, 7.448, 10.346], [0.346, 6.641, 5.65], [3.962, 3.318, 17.053], [9.195, 5.844, 18.288], [10.968, 1.892, 18.8], [3.908, 2.27, 20.993], [7.4, 1.981, 18.87], [9.157, 11.362, 20.514], [5.722, 11.159, 18.469], [7.406, 8.957, 22.527], [10.911, 3.172, 17.128], [7.978, 6.628, 16.698], [7.556, 5.142, 14.647], [7.345, 3.205, 17.212], [10.907, 7.518, 21.004], [3.903, 6.144, 22.478], [9.16, 4.853, 22.1], [7.283, 7.348, 18.892], [5.658, 10.105, 22.098], [9.138, 9.192, 16.94], [2.158, 8.634, 20.712], [5.656, 3.388, 20.707], [5.658, 8.636, 20.709], [3.905, 11.394, 22.461], [1.022, 9.485, 15.039], [9.296, 10.837, 18.395], [9.146, 4.252, 16.835], [10.369, 6.571, 16.435], [2.462, 7.405, 17.039], [10.882, 7.237, 18.796], [10.906, 8.956, 22.527], [3.907, 7.517, 21.004], [3.861, 2.011, 18.856], [1.995, 5.782, 18.326], [7.439, 9.98, 18.602], [10.849, 4.631, 18.656], [7.406, 7.52, 21.001], [0.553, 8.423, 16.725], [10.911, 3.703, 22.52], [3.031, 9.731, 16.616], [9.157, 10.108, 22.099], [6.691, 4.702, 12.196], [9.162, 6.112, 20.521], [2.161, 3.388, 20.702], [2.153, 11.36, 20.514], [5.738, 4.451, 16.895], [7.41, 11.4, 22.47], [11.187, 9.907, 18.195], [5.663, 11.361, 20.515], [10.912, 6.146, 22.478], [2.25, 11.196, 18.368], [3.907, 3.7, 22.527], [8.873, 7.468, 14.184], [3.941, 9.888, 18.834], [5.653, 6.11, 20.521], [5.657, 4.853, 22.102], [4.101, 3.232, 15.062], [7.408, 6.147, 22.472], [5.749, 5.82, 18.369], [7.284, 8.447, 17.225], [8.999, 1.696, 14.68], [3.872, 4.911, 18.516], [9.156, 8.637, 20.71], [10.909, 2.269, 20.994], [7.407, 3.706, 22.523], [2.158, 10.104, 22.098], [7.407, 2.271, 20.995], [3.91, 8.954, 22.53], [10.907, 11.398, 22.469], [9.159, 3.388, 20.707], [10.666, 2.64, 15.112], [2.218, 1.856, 16.752], [2.16, 4.852, 22.1], [2.158, 6.108, 20.519], [9.142, 1.553, 16.872], [8.076, 2.134, 12.926], [2.224, 2.566, 14.21], [4.016, 8.559, 17.456], [1.85, 3.947, 12.727], [5.565, 9.648, 16.967], [7.337, 2.554, 15.303], [2.062, 4.358, 16.785], [5.575, 1.945, 17.036], [5.957, 3.362, 13.704], [4.024, 7.429, 18.905], [8.999, 5.99, 14.986], [7.456, 4.756, 18.718], [5.314, 7.315, 16.837]]}, "run_times": ["melt and quench of 2 cells with the learned potential PET-MAD, 64 runs (158 atoms): 2,080 to 5,128 s each on 4 vCPUs (AMD EPYC, Intel Xeon).", "r²SCAN relaxation, 128 runs (158 atoms): 125 to 677 s each on 16 vCPUs (AMD EPYC, Intel Xeon).", "HSE06 single point, 3 runs (158 atoms): 720 to 1,061 s each on 16 vCPUs (AMD EPYC)."]}